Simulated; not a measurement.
{"formula": "Ba2CaPt4Bi3", "space_group": "P-4m2", "property": "relaxed structure and formation energy", "method": {"name": "r²SCAN+rVV10", "program": "dft"}, "notes": ["A learned potential took the relaxation's first steps, and DFT finished it. No distortion of lower symmetry was looked for, except any that an order of spins or orbitals brings, so the crystal may be unstable against one.", "The values with spin–orbit coupling rest on a further run, with no atom moved. All the others leave it out. In our tests on four compounds of Pb, formation energies lay 0.12 eV per atom below measured enthalpies on average without the coupling, and 0.03 below with it.", "The hull is built from a list of measured and predicted phases of these elements, in the same method. Most of those were relaxed by a learned potential and then loosely by DFT, which in a few left the potential's cell as it was.", "In our tests the cohesive energies of 22 transition metals missed by 0.4 eV per atom on average, and a compound carries its elements' errors in proportion.", "Without spin–orbit coupling, which lowers free atoms of Tl, Pb, Bi and Po, the cohesive energy is too high.", "The states at the Fermi level are averaged over about 0.1 eV.", "A label such as Pt1 counts that element's sites, in the structure's order.", "The formation energy is relative to bcc Ba, fcc Ca, fcc Pt and rhombohedral Bi.", "Our list of phases has no other structure of this formula, so none was compared."], "values": {"formation_energy_eV_per_atom": -0.756, "energy_above_hull_meV_per_atom": 109, "cohesive_energy_eV_per_atom": 4.64, "band_gap_eV": 0.0, "states_at_fermi_level_per_eV_per_atom": 0.44, "unenhanced_sommerfeld_coefficient_mJ_per_K2_per_mol_of_atoms": 1.03, "density_g_per_cm3": 10.95, "volume_Å3_per_atom": 26.12, "magnetic_order": "none", "formation_energy_with_spin_orbit_eV_per_atom": -0.672, "band_gap_with_spin_orbit_eV": 0.0, "states_at_fermi_level_with_spin_orbit_per_eV_per_atom": 0.46, "dimensions_of_bonding": 3, "is_polar": false, "nearest_neighbours_Å": {"Pt–Bi": 2.73, "Ca–Pt": 2.85, "Ba–Pt": 3.54}, "neighbours": {"Ba": "8 Pt (4 at 3.54 and 4 at 3.73 Å), 7 Bi (4 at 3.64, 2 at 3.85 and 1 at 3.94 Å) and 2 Ca at 3.85 Å", "Ca": "4 Pt at 2.85 Å, 4 Bi at 3.42 Å and 4 Ba at 3.85 Å [distorted cuboctahedron]", "Pt1 and Pt2": "4 Bi at 2.77 Å, 4 Pt at 3.42 Å and 4 Ba at 3.54 Å", "Pt3": "3 Bi (1 at 2.73 and 2 at 2.85 Å), 2 Ca at 2.85 Å and 4 Ba at 3.73 Å", "Bi1": "4 Pt at 2.85 Å, 4 Ca at 3.42 Å and 4 Ba at 3.85 Å [distorted cuboctahedron]", "Bi2": "5 Pt (1 at 2.73 and 4 at 2.77 Å) and 4 Ba at 3.64 Å [1 more Ba at 3.94 Å]"}, "lowest_mixture_of_other_formulas": [{"formula": "BaPt2Bi2", "space_group": "P2_1/m", "share_of_atoms": 0.458, "formation_energy_eV_per_atom": -0.691, "structure_is_by_analogy": true}, {"formula": "CaPt2", "space_group": "Fd-3m", "share_of_atoms": 0.3, "formation_energy_eV_per_atom": -0.994, "structure_is_from": "the Materials Project"}, {"formula": "Ba11Bi10", "space_group": "Immm", "share_of_atoms": 0.175, "formation_energy_eV_per_atom": -1.142, "structure_is_by_analogy": true}, {"formula": "BaPtBi2", "space_group": "Cmcm", "share_of_atoms": 0.067, "formation_energy_eV_per_atom": -0.758, "structure_is_by_analogy": true}], "energy_above_that_mixture_meV_per_atom": 109}, "structure": {"cell": {"a": 4.838, "c": 11.163}, "sites": [["Ba", "2g", 0, 0.5, 0.2679], ["Ca", "1a", 0, 0, 0], ["Pt", "1c", 0.5, 0.5, 0.5], ["Pt", "1d", 0, 0, 0.5], ["Pt", "2g", 0, 0.5, 0.8655], ["Bi", "1b", 0.5, 0.5, 0], ["Bi", "2g", 0, 0.5, 0.6208]], "relaxed_in": "r²SCAN+rVV10", "before_relaxation": {"source": "a calculated one from the Alexandria database", "space_group": "P-4m2", "cell": {"a": 4.915, "c": 11.325}, "sites": [["Ba", "2g", 0, 0.5, 0.2691], ["Ca", "1a", 0, 0, 0], ["Pt", "1c", 0.5, 0.5, 0.5], ["Pt", "1d", 0, 0, 0.5], ["Pt", "2g", 0, 0.5, 0.8653], ["Bi", "1b", 0.5, 0.5, 0], ["Bi", "2g", 0, 0.5, 0.6204]]}}, "notes_on_the_results": {"notes": ["No lower state came from starting with parallel or opposed spins."], "on_the_method": {"known_error": "On compounds with a large volume per atom in our tests, it missed measured formation enthalpies by 0.06 eV per atom and volumes by 1.7% on average. Its competing phases and elements may have used any of our builds. Put on one zero, their energies agreed within 0.13 meV per atom in nine of ten, but about one magnetic run in fifty ended in another state."}}, "run_times": {"relaxation_and_ground_state": ["The learned potential PET-MAD, first guess at the structure, which DFT may not use (10 atoms): 11 s on 4 vCPUs (Intel Xeon).", "r²SCAN+rVV10 single point, 8 runs (10 atoms): from 9 s (150 k-points, light settings) to 19 s (384 k-points) on 4 vCPUs, summing to 1.9 min.", "r²SCAN+rVV10 single point, 2 runs (20 atoms, spin-polarised, light settings): 12 s (75 k-points) and 23 s (64 k-points) on 16 vCPUs (AMD EPYC).", "r²SCAN+rVV10 relaxation (10 atoms, 144 k-points, 5 steps): 11 s on 16 vCPUs (Intel Xeon).", "r²SCAN+rVV10 single point with band energies (10 atoms, 192 k-points, bands at 104 k-points): 13 s on 16 vCPUs (AMD EPYC).", "r²SCAN+rVV10 single point with density of states (10 atoms, 72 k-points, 576-point k-mesh for the density of states): 16 s on 16 vCPUs (Intel Xeon).", "r²SCAN+rVV10+SOC single point with density of states (10 atoms, 72 k-points, 576-point k-mesh for the density of states): 18 s on 16 vCPUs (AMD EPYC).", "Together these used 33 vCPU-minutes."]}}